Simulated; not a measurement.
{"formula": "CrHPO3·2H2O", "space_group": "P2_12_12_1", "property": "a calculation that gave no result", "of": {"calculation": "Bader's analysis"}, "method": {"name": "Bader's analysis, for the crystal as relaxed in r²SCAN+U (U = 1 eV on Cr)", "program": "dft"}, "notes": ["The remaining notes are on the crystal's structure and ground state.", "In our tests on oxides, the gap in r²SCAN with a U missed measured ones by 0.5 eV on average, and was about as often too wide as too narrow.", "r²SCAN+U can choose the wrong magnetic order, or give one to a crystal that really has none."], "structure": {"cell": {"a": 6.755, "b": 7.501, "c": 9.19}, "sites": [["Cr", "4a", 0.2272, 0.034, 0.0934], ["H", "4a", 0.0229, 0.448, 0.1561], ["H", "4a", 0.0709, 0.6455, 0.1784], ["H", "4a", 0.1209, 0.3207, 0.9375], ["H", "4a", 0.1309, 0.6944, 0.8883], ["H", "4a", 0.1926, 0.6228, 0.5341], ["P", "4a", 0.016, 0.3173, 0.6489], ["O", "4a", 0.0048, 0.4699, 0.5382], ["O", "4a", 0.0245, 0.8816, 0.6955], ["O", "4a", 0.0356, 0.0578, 0.3081], ["O", "4a", 0.191, 0.2967, 0.0308], ["O", "4a", 0.217, 0.2237, 0.644]], "relaxed_in": "r²SCAN+U (U = 1 eV on Cr)", "starting_structure": "a calculated one from the Materials Project"}, "ground_state": {"method": "r²SCAN+U", "program": "dft", "energy_above_hull_meV_per_atom": 49, "magnetic_order": "antiferromagnetic"}, "notes_on_the_results": {"notes": ["The DFT code has no result, since this run didn't finish."]}, "run_times": {"this_calculation": ["r²SCAN+U single point with Bader charges, stopped by an error, 3 runs (48 atoms, 96 k-points, spin-polarised): 8.1 to 13 min each on 16 vCPUs (AMD EPYC), summing to 32 min."]}}